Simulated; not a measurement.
{"fragment": "H", "formula": "H", "covered_by": "F*, 24 in the cell, or 17.7 a nm²", "face": "Mo₃Si(110)", "about": "Part of a network of reactions for the thermal atomic layer deposition of Mo3Si on itself. The slab was cut from the crystal at rev-vdW-DF2's lattice (a = 4.891 Å), and is 6.7 Å thick, with its lowest 44% of atoms held and Si outermost. In rev-vdW-DF2 it had the lowest surface energy of 15 endings of 5 low-index faces that aren't polar, each in its smallest cell, at chemical potentials midway between those of the film's equilibria with its two neighbouring solids. In rev-vdW-DF2's tests of this slab with Cl, CO and an adatom, a finer k-mesh than the energies' moved an energy of adsorption by up to 0.008 eV (0.5%), a wider cell (where the site was the same) by 0.005 eV (0.3%), and more held layers by 0.05 eV (3.1%), where the percentages are of those energies' mean size.", "method": "Plane-wave PAW DFT in our DFT code. rev-vdW-DF2 made the structures and vibrations, from starts that learned potentials proposed, and r²SCAN+rVV10, optB88-vdW and RPBE are single points on those structures. optB88-vdW is close kin to rev-vdW-DF2, so their agreement shows little. RPBE has no dispersion, so it binds large fragments too weakly, to the slab and to each other. A star marks what is adsorbed. Energies are electronic, with no zero-point energy unless they say so. PET-MAD ran with D3 dispersion. The slab is Mo48Si24, with its lowest 32 atoms held, in a cell of 1.35 nm² by 22.5 Å, with a dipole correction. Its k-mesh is 2×2 shifted for structures and 3×3 shifted for energies, which are extrapolated from a Gaussian smearing of 0.2 eV. Each energy had a search for lower electronic states. rev-vdW-DF2's also tested for a magnet, and the other methods have spin only where it found one. In a bond or a structure the slab's atoms are marked (s) and the layer's (l), and z is from the slab's highest atom under the layer alone. Atoms count as bonded within 1.22 times the sum of their covalent radii plus 0.1 Å, and hollows of different stacking aren't told apart. Wavenumbers are with the slab held still, so by the reduced mass the stretch of a bond to one of its atoms is too low, by up to about half where that atom is much the lighter. The layer is held still too, so the stretch of a heavy atom's bond to one of its light atoms can be several times too low. The layer's copies are spectators, and whatever the equation names is added to them. Every structure has that same count, which stay whole on the slab but are arranged anew, and its energy is taken against the layer alone, as its own search arranged it, which needn't be the lowest way. What is added can squeeze the spectators into the rest of a small cell, which can cost more than on a wide face at this coverage. Only a metal atom that is added, bare or in a complex, may bond to spectators, and not if one of its ligands is their like. Any other bond to one counts as another species, and so as another step. Whether such a layer would form, or last at a process's temperature, isn't tested here.", "the_layer_alone_in_rev-vdW-DF2": {"copies_by_their_bonds": {"F to 1 Mo and 1 Si": 16, "F to 1 Si": 8}, "it_rebuilds_the_face": "It moves atoms of the slab by up to about 0.9 Å."}, "known_errors": ["Against 9 binding energies of H, O and small molecules on Ru, Rh and Ir, derived from measurements, the mean absolute error was 0.33 eV (29% of the mean size) in rev-vdW-DF2, 0.49 (43%) in r²SCAN+rVV10, 0.33 (29%) in optB88-vdW and 0.29 (25%) in RPBE. In rev-vdW-DF2, all of them were too strong. RPBE's error is mostly that of NH₃ and two alkanes, which it binds too weakly or not at all. In rev-vdW-DF2, 7 differences between them of over 0.2 eV (0.61 on average) were 25% off, and 100% had the right sign. So rev-vdW-DF2 missed our pass mark (0.2 eV and 25%, with differences under 50% off and 85% right in sign). Trends between faces are barely tested. No measured case had a halogen, a precursor or a large ligand, or was on Mo or a compound.", "That check is of clean faces. Among spectators only two values were checked, water's binding among O on Ru and CO's barrier to burning among O on Rh (with 0.44 of a layer, against the measured 0.5), and the mean absolute error was 0.18 eV (20% of the mean size) in rev-vdW-DF2, 0.33 (37%) in r²SCAN+rVV10, 0.18 (21%) in optB88-vdW and 0.27 (30%) in RPBE. These are too few for a pass.", "A lower arrangement may exist. A fragment that is no step's reactant has seldom had such a start.", "Of 161 random states and tops on covered faces, a search twice as long from another seed found one lower by over 0.1 eV for 29 (18%), by 1.12 eV at most, and only a higher one for 25. It found one for 1 of the 2 that had none.", "In 14 random cases with no spin in the narrower cells, VASP's r²SCAN+rVV10 gave the saddles' heights over their two ends within 0.008 eV of this program's on average (1.0% of their mean size), and 0.04 eV at worst."], "search": "The learned potential PET-MAD relaxed 120 starts, and then 64 changes to the lowest. Some were set aside, as one of the slab's atoms left its site (50 starts); a spectator rose out of contact with the slab (8 starts). Another learned potential relaxed the lowest again. DFT relaxed 5 of the proposed structures.", "reaction": "0.5 H2(g) → H*", "its_energy_eV": {"covered": {"rev-vdW-DF2": 0.08, "r²SCAN+rVV10": 0.02, "optB88-vdW": 0.11, "RPBE": 0.24, "range": "0.22 eV, 196% of their mean size (0.09 eV without RPBE)", "signs": "too near zero to tell"}, "clean": {"rev-vdW-DF2": -0.09, "r²SCAN+rVV10": -0.14, "optB88-vdW": -0.02, "RPBE": 0.07}}, "rise_from_the_clean_face_eV": {"rev-vdW-DF2": 0.16, "r²SCAN+rVV10": 0.16, "optB88-vdW": 0.14, "RPBE": 0.17, "range": "0.03 eV, 19% of their mean size (0.02 eV without RPBE)", "signs": "agree"}, "in_rev-vdW-DF2": {"bonded": "H to 3 Mo", "bonded_on_the_clean_face": "H to 3 Mo", "bonds_to_the_slab_Å": {"H1–Mo(s)": [1.82, 1.89, 1.94]}, "bader_charge_e": -0.4, "work_function_eV": {"the_layer_alone": 6.38, "with_it": 6.34}, "wavenumbers_cm-1": "737 1108 1550", "to_the_nearest_spectators_Å": ["H1–F(l) 2.24", "H1–F(l) 2.50", "H1–F(l) 2.59"], "structure_Å": "H1 0.00 0.00 -1.22; Mo(s) -0.72 0.27 -2.86; Mo(s) 1.18 -1.47 -1.19; Mo(s) 0.43 1.89 -1.23; F(l) 0.12 -1.07 0.75; F(l) -1.86 0.29 0.42; F(l) 1.56 1.15 0.50"}, "notes_on_the_results": {"doubts": ["H*, with the layer, moves an atom of the slab by about 1.16 Å, so it doesn't simply lie on the face as that was cut."]}, "run_times": ["a search for a fragment's layers with the learned potential PET-MAD (104 atoms): 5,550 s on 16 vCPUs (AMD EPYC).", "anneals by molecular dynamics, and relaxations with a learned potential, and not DFT (96 atoms): 98 s on one shared H100.", "relaxations with a learned potential, and not DFT, 2 runs (96 to 97 atoms): 2 s each on one shared H100.", "rev-vdW-DF2 relaxation of a slab in our DFT code, 10 runs (96 to 97 atoms): 59 to 187 s each on 16 vCPUs (AMD EPYC, Intel Xeon).", "rev-vdW-DF2 single point on a slab in our DFT code, with a search for lower electronic states, 4 runs (96 to 97 atoms): 34 to 586 s each on 16 vCPUs (AMD EPYC, Intel Xeon).", "a search for a fragment's poses with the learned potential PET-MAD (73 atoms): 51 s on 16 vCPUs (AMD EPYC).", "a search for a fragment's poses among spectators with the learned potential PET-MAD (97 atoms): 983 s on 16 vCPUs (AMD EPYC).", "r²SCAN+rVV10 single point on a slab in our DFT code, with a search for lower electronic states, 2 runs (96 to 97 atoms): 256 to 547 s each on 16 vCPUs (AMD EPYC, Intel Xeon).", "optB88-vdW single point on a slab in our DFT code, with a search for lower electronic states, 2 runs (96 to 97 atoms): 85 to 181 s each on 16 vCPUs (AMD EPYC, Intel Xeon).", "RPBE single point on a slab in our DFT code, with a search for lower electronic states, 2 runs (96 to 97 atoms): 71 to 94 s each on 16 vCPUs (AMD EPYC, Intel Xeon).", "rev-vdW-DF2 force constants of an adsorbate by finite differences in our DFT code (97 atoms): 126 s on 16 vCPUs (Intel Xeon)."]}